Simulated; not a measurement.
{"fragment": "AlH2(EtCp)", "formula": "AlC7H11", "abbreviations": {"EtCp": "ethylcyclopentadienyl, C7H9"}, "face": "RuAl(100)", "about": "Part of a network of reactions for the thermal atomic layer deposition of RuAl on itself. The slab was cut from the crystal at rev-vdW-DF2's lattice (a = 2.993 Å), and is 8.8 Å thick, with its lowest 57% of atoms held and Al outermost. In rev-vdW-DF2 it had the lowest surface energy of 8 endings of 5 low-index faces that aren't polar, each in its smallest cell, at chemical potentials midway between those of the film's equilibria with its two neighbouring solids. In rev-vdW-DF2's tests of this slab with Cl, CO and an adatom, a finer k-mesh than the energies' moved an energy of adsorption by up to 0.02 eV (0.9%), a wider cell (where the site was the same) by 0.02 eV (0.9%), and more held layers by 0.02 eV (1.2%), where the percentages are of those energies' mean size.", "method": "Plane-wave PAW DFT. rev-vdW-DF2 made the structures and vibrations, from starts that learned potentials proposed, and r²SCAN+rVV10, optB88-vdW and RPBE are single points on those structures. optB88-vdW is close kin to rev-vdW-DF2, so their agreement shows little, and RPBE has no dispersion, so it binds large fragments too weakly. A star marks what is adsorbed. Each fragment is alone in its cell on a clean face, where a film that grows is crowded and rough. Energies are electronic, with no zero-point energy unless they say so. The slab is Al48Ru36, with its lowest 48 atoms held, in a cell of 1.07 nm² by 27.5 Å, with a dipole correction. Its k-mesh is 2×2 shifted for structures and 3×3 for energies, which are extrapolated from a Gaussian smearing of 0.2 eV. Each energy had a search for lower electronic states. rev-vdW-DF2's also tested for a magnet, and the other methods have spin only where it found one. Free molecules and solids were relaxed in rev-vdW-DF2 too, in cells and meshes of their own, and each method has one cutoff for them and the slab. Atoms count as bonded within 1.22 times the sum of their covalent radii plus 0.1 Å, and hollows of different stacking aren't told apart. Wavenumbers are with the slab held still, so by the reduced mass the stretch of a bond to one of its atoms is too low, by up to about half where that atom is much the lighter.", "search": "The learned potential PET-MAD relaxed 112 starts, which were made by docking it at random sites. It then tried 96 changes to the lowest. Another learned potential relaxed 144 more starts. DFT relaxed 5 of the proposed structures.", "known_errors": ["Against 9 binding energies of H, O and small molecules on Ru, Rh and Ir, derived from measurements, the mean absolute error was 0.33 eV (29% of the mean size) in rev-vdW-DF2, 0.49 (43%) in r²SCAN+rVV10, 0.33 (29%) in optB88-vdW and 0.29 (25%) in RPBE. In rev-vdW-DF2, all of them were too strong. RPBE's error is mostly that of NH₃ and two alkanes, which it binds too weakly or not at all. In rev-vdW-DF2, 7 differences between them of over 0.2 eV (0.61 on average) were 25% off, and 100% had the right sign. So rev-vdW-DF2 missed our pass mark (0.2 eV and 25%, with differences under 50% off and 85% right in sign). Trends between faces are barely tested. No measured case had a halogen, a precursor or a large ligand, or was on Mo or a compound.", "In all 26 whole reactions that were checked against tabulated enthalpies (of metal halides, carbonyls and RuO₄), all four methods put the way from the gaseous precursor to the film too far uphill, by a mean 1.6 to 1.9 eV a molecule (47% to 57% of the mean size). Their spread doesn't show this error, and how it's shared among the steps is unknown.", "A random 75 early fragments were searched again, about three times as hard and from another seed. In rev-vdW-DF2 that found a state over 0.1 eV lower (3% of a mean formation energy) in 6 of them, by at most 0.8 eV. The larger ones among them had had about 50 to 65 starts on PET-MAD, where later ones have 112."], "first_starts_that_became_something_else_on_PET-MAD": {"AlH(EtCp)* + H*": 20, "Al(EtCp)* + 2 H*": 4, "AlH(EtCpH)*": 1, "AlH2(cyclo[C(CH2CH3)CHCCHCH])* + H*": 1}, "adsorption_energy_eV": {"reaction": "AlH2(EtCp)(g) → AlH2(EtCp)*", "rev-vdW-DF2": -2.63, "r²SCAN+rVV10": -2.85, "optB88-vdW": -2.67, "RPBE": -1.5, "range": "1.35 eV, 56% of their mean size (0.22 eV without RPBE)", "signs": "agree"}, "formation_energy_eV": {"reaction": "Al(solid) + 7 CH4(g) → AlH2(EtCp)* + 8.5 H2(g)", "rev-vdW-DF2": 5.09, "r²SCAN+rVV10": 5.88, "optB88-vdW": 4.87, "RPBE": 7.15, "range": "2.28 eV, 40% of their mean size (1.01 eV without RPBE)", "signs": "agree"}, "desorption": {"about": "Whole, by detailed balance with an ideal gas, assuming that every collision sticks with no barrier, on 15 sites a nm². It may react sooner. The adsorbate's atoms vibrate harmonically on a rigid slab, with imaginary modes and those under 50 cm⁻¹ raised to that, which understates the entropy of what is loosely bound.", "°C": [200, 300, 400], "rev-vdW-DF2_zero_point_change_on_adsorbing_eV": 0.06, "free_energy_of_adsorption_at_10_Pa_eV": {"rev-vdW-DF2": [-1.14, -0.84, -0.55], "r²SCAN+rVV10": [-1.36, -1.06, -0.76], "optB88-vdW": [-1.18, -0.88, -0.58], "RPBE": [-0.02, 0.28, 0.58]}, "log10_rate_constant_per_s": {"rev-vdW-DF2": [-8.3, -3.6, -0.3], "r²SCAN+rVV10": [-10.6, -5.5, -1.9], "optB88-vdW": [-8.7, -3.9, -0.6], "RPBE": [3.7, 6.3, 8.1], "range": [14.3, 11.8, 10.0], "range_without_RPBE": [2.3, 1.9, 1.6]}}, "in_rev-vdW-DF2": {"bonded": "Al to 4 Al and 1 Ru; H to 1 Al (×2)", "bonds_to_the_slab_Å": {"Al1–Ru(s)": [2.53], "Al1–Al(s)": [2.56, 2.56, 2.94, 2.97], "H18–Al(s)": [1.78], "H19–Al(s)": [1.79]}, "own_bonds_Å": {"C2–C6": 1.53, "C6–C9": 1.5, "Al1–C10": 2.05, "C9–C10": 1.46, "C10–C12": 1.46, "C12–C14": 1.39, "C9–C16": 1.4, "C14–C16": 1.43, "Al1–H18": 1.75, "Al1–H19": 1.75}, "bader_charge_e": -0.47, "bader_charges_e": {"Al1": 2.0, "C2": 0.02, "C6": 0.06, "C9": -0.08, "C10": -0.52, "C12": -0.14, "C14": -0.08, "C16": -0.09}, "work_function_eV": {"clean": 3.36, "with_it": 3.33}, "d_band_centre_of_the_bonded_atoms_when_clean_eV": -1.24, "largest_move_of_a_slab_atom_Å": 0.39, "wavenumbers_cm-1": "37 54 68 78 100 121 191 217 221 227 274 291 408 455 587 604 611 643 675 730 751 754 801 822 868 893 974 986 1020 1044 1062 1073 1144 1164 1215 1247 1256 1285 1296 1302 1333 1356 1381 1410 1422 1440 1452 1490 2890 2915 2923 2985 3011 3049 3081 3100 3120", "poses_and_their_eV_above_it_on_the_structures_mesh": [["Al to 4 Al and 1 Ru; H to 1 Al (×2)", 0.0], ["Al to 4 Al and 1 Ru; H to 1 Al (×2)", 0.04], ["Al to 4 Al and 1 Ru; H to 1 Al (×2)", 0.06], ["Al to 4 Al and 1 Ru; C to 1 Al (×2); H to 1 Al (×2)", 0.33]], "structure_Å": "Al1 0.00 0.00 1.64; C2 -4.36 -0.12 3.68; H3 -4.59 -0.92 4.40; H4 -4.98 0.76 3.93; H5 -4.67 -0.47 2.68; C6 -2.87 0.24 3.70; H7 -2.69 1.09 3.01; H8 -2.60 0.63 4.70; C9 -1.95 -0.89 3.36; C10 -0.50 -0.83 3.44; H11 0.01 -0.16 4.14; C12 -0.01 -2.18 3.17; H13 1.03 -2.49 3.24; C14 -1.10 -2.98 2.88; H15 -1.07 -4.04 2.65; C16 -2.29 -2.19 2.99; H17 -3.31 -2.57 2.84; H18 1.72 0.22 1.88; H19 -0.47 1.67 1.89; Ru(s) -0.20 -0.29 -0.87; Al(s) 0.21 -2.49 0.08; Al(s) -0.65 1.97 0.13; Al(s) 2.06 0.17 0.13; Al(s) -2.40 -0.76 0.05"}, "run_times": ["a search for a fragment's poses with the learned potential PET-MAD (103 atoms): 1,065 s on 16 vCPUs (AMD EPYC).", "relaxations with a learned potential, and not DFT (103 atoms): 36 s on one shared H100.", "rev-vdW-DF2 relaxation of a slab, 6 runs (84 to 103 atoms): 28 to 370 s each on 16 vCPUs (AMD EPYC).", "rev-vdW-DF2 single point on a slab, with a search for lower electronic states, 3 runs (84 to 103 atoms): 16 to 440 s each on 16 vCPUs (AMD EPYC).", "r²SCAN+rVV10 single point on a slab, with a search for lower electronic states, 2 runs (84 to 103 atoms): 105 to 184 s each on 16 vCPUs (AMD EPYC).", "optB88-vdW single point on a slab, with a search for lower electronic states, 2 runs (84 to 103 atoms): 30 to 60 s each on 16 vCPUs (AMD EPYC).", "RPBE single point on a slab, with a search for lower electronic states, 2 runs (84 to 103 atoms): 25 to 62 s each on 16 vCPUs (AMD EPYC).", "rev-vdW-DF2 force constants of an adsorbate by finite differences in the DFT code, 4 runs (103 atoms): 283 to 710 s each on 16 vCPUs (AMD EPYC, Intel Xeon)."]}